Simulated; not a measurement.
{"formula": "Sc3PtC4", "space_group": "Immm", "property": "Bader charges", "method": {"name": "r²SCAN, with Bader's analysis of the density", "program": "our DFT code", "known_error": "In our tests on over 100 crystals, our DFT code's and VASP's mean charges of an element differed by 0.01 e in the median, and by about 0.3 e at most, in perchlorates, where our DFT code's match a calculation with all the electrons."}, "notes": ["A Bader charge is not an oxidation state: in a salt it's usually smaller, and in an alloy it also counts how the atoms share the space.", "Our own script averages the atoms' charges, and gives any maximum of the density on a bond between two like atoms of a non-metal or metalloid to those atoms.", "Electrons between the atoms, as in an electride, count as an atom's unless the density has a maximum there.", "The values leave out spin–orbit coupling."], "structure": {"cell": {"a": 3.477, "b": 4.469, "c": 12.114}, "sites": [["Sc", "2a", 0, 0, 0], ["Sc", "4j", 0.5, 0, 0.3095], ["Pt", "2c", 0.5, 0.5, 0], ["C", "8l", 0, 0.3367, 0.3716]], "relaxed_in": "r²SCAN", "starting_structure": "a calculated one from the Open Quantum Materials Database"}, "values": {"mean_charges_e": {"Sc": 1.69, "Pt": -0.36, "C": -1.18}, "mean_basin_volumes_Å3": {"Sc": 9.6, "Pt": 17.5, "C": 12.0}}, "ground_state": {"method": "r²SCAN", "program": "our DFT code", "energy_above_hull_meV_per_atom": 70, "magnetic_order": "none"}, "run_times": {"this_property": ["Our DFT code, r²SCAN single point with Bader charges (8 atoms, 960 k-points): 20 s on 4 vCPUs (AMD EPYC)."]}}